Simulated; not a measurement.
{"formula": "ZrNbO4F", "space_group": "P222_1", "property": "band gap", "method": {"name": "HSE06, without phonons or spin–orbit coupling, but for the values that name the coupling", "program": "dft"}, "notes": ["Coordinates of k are in the reciprocal axes of the conventional cell."], "structure": {"cell": {"a": 4.147, "b": 6.215, "c": 7.241}, "sites": [["Zr", "2c", 0, 0.4548, 0.25], ["Nb", "2a", 0.9051, 0, 0], ["O", "2a", 0.4809, 0, 0], ["O", "2c", 0, 0.1103, 0.25], ["O", "4e", 0.0151, 0.3097, 0.5554], ["F", "2d", 0.5, 0.4361, 0.25]], "relaxed_in": "r²SCAN", "starting_structure": "a calculated one, made by putting other elements into a structure from the Materials Project or the Crystallography Open Database and relaxing it with the learned potential PET-OMat"}, "values": {"band_gap_eV": 4.71, "gap_type": "indirect", "valence_top_at": "zone-boundary point k = (0.5, 0, 0)", "conduction_bottom_at": "Γ", "least_direct_gap_eV": 4.74, "least_direct_gap_at": "zone-boundary point k = (0.5, 0, 0)", "band_gap_with_spin_orbit_eV": 4.69}, "ground_state": {"method": "r²SCAN", "program": "dft", "energy_above_hull_meV_per_atom": 37, "band_gap_eV": 3.6, "magnetic_order": "none"}, "notes_on_the_results": {"notes": ["The gap with spin–orbit coupling is HSE06's, less the 0.02 eV that the coupling takes from the gap in r²SCAN on this structure."], "on_the_method": {"known_error": "In our tests on 35 oxides of early transition metals to which it gave over 4 eV, HSE06's gap was always wider than the measured one, mostly an edge of absorption, by 1.0 eV on average."}}, "run_times": {"this_property": ["HSE06 single point with band energies (14 atoms, 45 k-points, bands at 7 k-points): 16 s on 16 vCPUs (AMD EPYC).", "r²SCAN+SOC single point with band energies (14 atoms, 48 k-points, with a search for the band edges over many further k-points): 34 s on 16 vCPUs (AMD EPYC).", "Together these used 13 vCPU-minutes.", "Of these, the runs added for a study of the band edges with spin–orbit coupling (methods run: r²SCAN+SOC) used 9.1 vCPU-minutes.", "A calculation may also rest on runs that weren't added for it."]}}